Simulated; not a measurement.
{"formula": "PtSnS", "space_group": "P2_13", "property": "electric field gradients and quadrupole couplings", "method": {"name": "r²SCAN", "program": "dft", "known_error": "In our tests on 74 crystals, 83 quadrupole couplings of various elements lay typically 10% from the measured ones, and within 25% four times in five, though small ones can be far off."}, "notes": ["The gradients are for atoms at rest. Vzz is the tensor's principal value of largest size. A coupling is the size of eQVzz/h, for the isotope's tabulated quadrupole moment Q (Stone, IAEA, INDC(NDS)-0833, 2021).", "Spin–orbit coupling is left out, which can move the gradients at and beside Pt and Sn. In our tests it moved some heavy elements' by next to nothing, and Bi's in Bi₂Se₃ by over half."], "structure": {"cell": {"a": 6.163}, "sites": [["Pt", "4a", 0.0102, 0.0102, 0.0102], ["Sn", "4a", 0.3808, 0.3808, 0.3808], ["S", "4a", 0.6187, 0.6187, 0.6187]], "relaxed_in": "r²SCAN", "starting_structure": "a calculated one from the Materials Project"}, "values": {"sites": {"Pt": {"Vzz_1e21_V_per_m2": null}, "Sn": {"Vzz_1e21_V_per_m2": 22.8, "asymmetry": 0.0}, "S": {"Vzz_1e21_V_per_m2": -1.96, "asymmetry": 0.0, "Vzz_axis": "along ⟨111⟩ (towards a neighbouring Sn)", "isotope": "33S", "quadrupole_coupling_size_MHz": 3.29, "highest_NQR_line_MHz": 1.64}}}, "ground_state": {"method": "r²SCAN", "program": "dft", "energy_above_hull_meV_per_atom": 0, "magnetic_order": "none"}, "notes_on_the_results": {"notes": ["In 10²¹ V/m², Vzz comes out as −5.28 (asymmetry 0.00) at Pt. That isn't given as a value, since it's what is left of large parts that cancel, on which our codes have disagreed.", "Among the atoms of S, Vzz lies along 4 different directions.", "By Löwdin's projections, S's p orbital along the axis of Vzz holds 1.50 electrons, and the two across it 1.55 each on average. These counts move charge from anions to cations, so they compare only between sites with like neighbours, and to about 0.03 electron. In our tests an imbalance of under 0.2 electron followed the gradient poorly.", "The remaining notes are on the crystal's structure and ground state.", "At its size, the gap in r²SCAN is typically 20 to 40% too narrow, by our tests, and can be under half the real one."]}, "run_times": {"this_property": ["r²SCAN single point with electric field gradients (12 atoms, 250 k-points): 13 s on 4 vCPUs (AMD EPYC).", "r²SCAN single point (12 atoms, 250 k-points): 22 s on 4 vCPUs (AMD EPYC).", "Together these used 2.3 vCPU-minutes."]}}